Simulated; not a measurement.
{"formula": "Ca3SiO5", "space_group": "P6_3mc", "property": "band gap", "method": {"name": "HSE06, without phonons or spin–orbit coupling, but for the values that name the coupling", "program": "dft"}, "structure": {"cell": {"a": 7.193, "c": 5.464}, "sites": [["Ca", "6c", 0.1511, 0.8489, 0], ["Si", "2b", "1/3", "2/3", 0.464], ["O", "2a", 0, 0, 0.2573], ["O", "2b", "1/3", "2/3", 0.161], ["O", "6c", 0.2095, 0.7905, 0.5631]], "relaxed_in": "r²SCAN", "starting_structure": "a calculated one from the Materials Project"}, "values": {"band_gap_eV": 4.37, "gap_type": "indirect, but nearly direct", "valence_top_at": "K", "conduction_bottom_at": "Γ", "least_direct_gap_eV": 4.38, "least_direct_gap_at": "Γ", "band_gap_with_spin_orbit_eV": 4.37}, "ground_state": {"method": "r²SCAN", "program": "dft", "energy_above_hull_meV_per_atom": 28, "band_gap_eV": 3.37, "magnetic_order": "none"}, "notes_on_the_results": {"notes": ["Spin–orbit coupling doesn't change the gap in r²SCAN on this structure, and so is taken not to change HSE06's.", "The remaining notes are on the crystal's structure and ground state.", "Another structure of this formula, one from the Materials Project in space group P-1, lies 12 meV per atom below the crystal."], "on_the_method": {"known_error": "In our tests on crystals other than halides to which it gave 4 to 6 eV, HSE06 missed 14 measured band gaps by 0.4 eV on average, nearly always too narrow, and 28 edges of absorption by as much, either way."}}, "run_times": {"this_property": ["HSE06 single point with band energies (18 atoms, 36 k-points, bands at 1 k-point): 25 s on 16 vCPUs (AMD EPYC).", "r²SCAN+SOC single point with band energies (18 atoms, 80 k-points, with a search for the band edges over many further k-points): 34 s on 16 vCPUs (AMD EPYC).", "Together these used 16 vCPU-minutes.", "Of these, the runs added for a study of the band edges with spin–orbit coupling (methods run: r²SCAN+SOC) used 9.1 vCPU-minutes.", "A calculation may also rest on runs that weren't added for it."]}}